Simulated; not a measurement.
{"formula": "Ba6Rh2S", "space_group": "R-3", "property": "Bader charges", "method": {"name": "r²SCAN, with Bader's analysis of the density", "program": "our DFT code", "known_error": "In our tests on over 100 crystals, our DFT code's and VASP's mean charges of an element differed by 0.01 e in the median, and by about 0.3 e at most, in perchlorates, where our DFT code's match a calculation with all the electrons."}, "notes": ["A Bader charge is not an oxidation state: in a salt it's usually smaller, and in an alloy it also counts how the atoms share the space.", "Our own script averages the atoms' charges, and gives any maximum of the density on a bond between two like atoms of a non-metal or metalloid to those atoms.", "Electrons between the atoms, as in an electride, count as an atom's unless the density has a maximum there."], "values": {"mean_charges_e": {"Ba": 0.91, "Rh": -1.81, "S": -1.52}, "mean_basin_volumes_Å3": {"Ba": 44.8, "Rh": 43.5, "S": 39.1}, "electrons_outside_the_atoms_per_formula_unit": 0.33}, "structure": {"cell": {"a": 7.829, "c": 23.002}, "sites": [["Ba", "18f", 0.0188, 0.3168, 0.9095], ["Rh", "6c", 0, 0, 0.1792], ["S", "3a", 0, 0, 0]], "relaxed_in": "r²SCAN", "starting_structure": "a calculated one from the Alexandria database"}, "ground_state": {"method": "r²SCAN", "program": "our DFT code", "energy_above_hull_meV_per_atom": 95, "magnetic_order": "none"}, "notes_on_the_results": {"notes": ["The density has maxima away from the nuclei, whose 0.33 electrons per formula unit belong to no atom.", "The basins leave out 3% of the cell, where the density is under 0.001 electrons per bohr³ or belongs to no atom."]}, "run_times": {"this_property": ["Our DFT code, r²SCAN single point with Bader charges (9 atoms, 245 k-points): 12 s on 16 vCPUs (AMD EPYC)."]}}